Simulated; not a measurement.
{"formula": "In2GeSe", "space_group": "I-42d", "property": "point defect", "of": {"defect": "N on Se's site"}, "method": {"name": "r²SCAN+rVV10 supercell at one k-point, searched from several starting structures in PBEsol, corrected for its size, and set against HSE06's band edges", "program": "VASP 6.6.1, with our DFT code for the band edges and the permittivity, and pydefect 0.10.1 for the correction", "known_error": "Twenty-four acceptors' levels were 0.26 eV from measured ones on average, and mostly too deep; formation energies were 0.5 eV off for Schottky and Frenkel pairs, nearly all in halides, and a like calculation of neutral oxygen vacancies was 0.8 eV off."}, "notes": ["N₂ is taken as no richer than at 1000 K and 1 bar, and all else is at 0 K.", "Only the nearest neighbours are listed, so longer bonds may be left out."], "caution": "Some of these results are doubtful; see the notes after them.", "values": {"host_band_gap_eV": 0.49, "stable_charges": [0, -1], "transition_levels": [{"charges": "0/-1", "above_valence_band_eV": 0.04, "below_conduction_band_eV": 0.45, "kind": "shallow acceptor"}], "formation_energy_with_fermi_level_at_valence_band_top_eV": {"0": 2.39, "-1": 2.43}, "formation_energy_with_fermi_level_in_mid_gap_eV": 2.18, "growth_for_these_energies": {"favours_the_defect": "most", "chemical_potentials_from_elements_at_0_K_eV": {"N": -1.03, "Se": -1.31}, "in_equilibrium_with": ["the phases into which the crystal would decompose, in its place", "elemental In", "N₂ gas at 1000 K and 1 bar", "solid InSe from the Materials Project"]}}, "structure": {"cell": {"a": 6.122, "c": 12.458}, "sites": [["In", "8d", 0.2283, 0.25, 0.125], ["Ge", "4a", 0, 0, 0], ["Se", "4b", 0, 0, 0.5]], "relaxed_in": "r²SCAN+rVV10", "starting_structure": "a calculated one from the Alexandria database"}, "ground_state": {"method": "r²SCAN+rVV10", "program": "our DFT code", "energy_above_hull_meV_per_atom": 15, "magnetic_order": "none"}, "notes_on_the_results": {"notes": ["Charges from +1 to −1 were calculated, in a supercell of 48 atoms whose images lie 11.5 Å apart. There, at one mean-value k-point, away from Γ, VASP relaxed ten defect structures with PBEsol, and then, with r²SCAN+rVV10, the best at each charge that the defect held. A relaxation stops, often at its first step in the second functional, once it is predicted to gain under 4 meV more in the first or 8 meV in the second, and that gain is counted. One that runs out of steps may have up to 50 meV left. The size correction (after Kumagai and Oba) uses a static permittivity of 15.5 to 17.1 by axis, from our DFT code's perturbation theory with r²SCAN. That functional gives this crystal a direct gap of only 0.24 eV, so the permittivity is a rough one, from a coarse k-mesh that avoids the points of high symmetry.", "Aligned by the mean electrostatic potential, HSE06's valence-band top lies 0.12 eV below r²SCAN+rVV10's, and its conduction-band bottom 0.15 eV above r²SCAN+rVV10's, whose gap is 0.21 eV with the supercell's settings. Unless it is said below, a deep level stays put while those edges move, so its depth changes by that edge's shift.", "The level (0/−1) is shallow: no deeper state of its hole was found by a search that began in PBEsol, and a hydrogen-like model with a calculated band mass of 0.72 free-electron masses binds it by roughly 0.038 eV.", "At a charge of −1, it has 4 In at 2.26 Å, where Se had 4 In at 2.74 Å.", "These energies put the crystal 15 meV per atom above its competing phases of other formulas, which is within the functional's error, so it is taken as level with them, which narrows the chemical potentials' range or fixes them.", "With the Fermi level at the valence-band top, the formation energy is 4.59 eV at a charge of +1. By these runs that charge is never stable, and in a larger cell the defect may not keep it.", "The remaining notes are on the crystal's structure and ground state.", "In r²SCAN+rVV10, a gap as narrow as this crystal's is often half the real one, or less."]}, "run_times": {"this_property": ["Our DFT code, r²SCAN single point, 2 runs (8 atoms): 6 s (36 k-points) and 12 s (200 k-points) on 4 vCPUs (AMD EPYC).", "Our DFT code, r²SCAN single point with band energies, 4 runs (8 atoms): from 7 s (75 k-points, bands at 4 k-points) to 19 s (5×5×5 k-mesh, bands at 70 k-points) on 4 vCPUs, summing to 47 s.", "Our DFT code, HSE06 single point with band energies, 2 runs (8 atoms, 75 k-points): 56 s (bands at 1 k-point) and 68 s (bands at 3 k-points) on 16 vCPUs (AMD EPYC).", "Our DFT code, r²SCAN DFPT permittivity and Born charges with their ground state (8 atoms, 32 k-points): 7.5 min on 4 vCPUs (Intel Xeon 6975P-C).", "Our DFT code, r²SCAN DFPT Γ-point phonons with their ground state (8 atoms, 32 k-points): 12 min on 4 vCPUs (Intel Xeon 6975P-C).", "pydefect, finite-size charge corrections, 9 runs: 2 to 3 s each on 4 vCPUs, summing to 22 s.", "Its runs, timed or not, include those on the perfect crystal, and any on an element, but not those behind its hull of competing phases."]}}